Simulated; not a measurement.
{"formula": "B4C", "space_group": "R-3m", "property": "relaxed structure and ground state", "method": {"name": "r²SCAN", "program": "dft", "in_general": "The crystal is relaxed with density functional theory in a plane-wave PAW code, using r²SCAN, a meta-GGA functional, with spin. DFT starts from a learned potential's guess (PET-MAD or PET-OMat) where that lies near the starting structure, and from the starting structure too where the guess goes far. A few collinear magnetic orders are tried wherever a moment survives, and the relaxation keeps the starting symmetry unless such an order lowers it. All this is at 0 K, for perfectly ordered crystals, without zero-point energy, spin–orbit coupling, a Hubbard U or long-range dispersion forces.", "caveats": ["This is the ideal B₁₂(CCC) structure that was first published. Real boron carbide has mostly B₁₁C icosahedra and C–B–C chains, and a model of that is calculated apart."]}, "values": {"volume_Å3_per_atom": 7.37, "density_g_per_cm3": 2.49, "formation_energy_eV_per_atom": -0.048, "cohesive_energy_eV_per_atom": 6.52, "band_gap_eV": 1.79, "least_direct_gap_eV": 1.83, "magnetic_order": "none"}, "structure": {"cell": {"a": 5.632, "c": 12.076}, "sites": [["B", "18h", 0.1079, 0.8921, 0.3861], ["B", "18h", 0.166, 0.834, 0.1404], ["C", "3a", 0, 0, 0], ["C", "6c", 0, 0, 0.1098]], "relaxed_in": "r²SCAN", "starting_structure": "a calculated one from the Materials Project", "before_relaxation": {"space_group": "R-3m", "cell": {"a": 5.634, "c": 12.077}, "sites": [["B", "18h", 0.108, 0.892, 0.3861], ["B", "18h", 0.1659, 0.8341, 0.1405], ["C", "3a", 0, 0, 0], ["C", "6c", 0, 0, 0.1099]]}}, "notes_on_the_results": {"notes": ["Relaxed B₄C: space group R-3m, 15 atoms in the primitive cell, 7.37 Å³ per atom, 2.49 g/cm³", "Neighbours: B1 has 6 B at 1.71 to 1.82 Å. B2 has 1 C at 1.66 Å and 5 B (2 at 1.75, 2 at 1.78 and 1 at 1.79 Å). C1 has 2 C at 1.33 Å (180° apart). C2 has 1 C at 1.33 Å and 3 B at 1.66 Å.", "Formation energy: −0.048 eV per atom, from α-rhombohedral B (space group R-3m) and graphite (space group P6_3/mmc).", "Cohesive energy: 6.52 eV per atom, from free atoms. The elements' own are B 6.19, C 7.61.", "Magnetism: no moments survive from a start with parallel spins.", "Band gap (r²SCAN): 1.79 eV, indirect, from a point near k = (0.33, 0, 0.29) to a point near k = (0.54, 0, 0.17). At their nearest, the two edges' k-points lie 0.28 Å⁻¹ apart. The least direct gap is 1.83 eV, at the zone-boundary point k = (0.5, 0, 0.5). Here k is in the reciprocal axes of the conventional cell."]}, "run_times": {"this_calculation": ["The learned potential PET-MAD, first guess at the structure, which DFT may not use (15 atoms): 11 s on 4 vCPUs (AMD EPYC).", "r²SCAN single point, 2 runs (15 atoms): 7 s (80 k-points, spin-polarised) and 9 s (7×7×7 k-mesh) on 4 vCPUs (Intel Xeon).", "r²SCAN relaxation (15 atoms, 80 k-points, 6 steps): 10 s on 4 vCPUs (Intel Xeon).", "r²SCAN single point with band energies, 3 runs (15 atoms, 80 k-points): from 3 s (bands at 15 k-points) to 5 s (bands at 67 k-points) on 4 vCPUs (Intel Xeon), summing to 12 s.", "Together these used 3.3 vCPU-minutes."]}}